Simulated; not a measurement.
{"formula": "Ca3Pd9B2As", "space_group": "P-3m1", "property": "electric field gradients and quadrupole couplings", "method": {"name": "r²SCAN", "program": "dft", "known_error": "In our tests on 74 crystals, 83 quadrupole couplings of various elements lay typically 10% from the measured ones, and within 25% four times in five, though small ones can be far off."}, "notes": ["The gradients are for atoms at rest. Vzz is the tensor's principal value of largest size. A coupling is the size of eQVzz/h, for the isotope's tabulated quadrupole moment Q (Stone, IAEA, INDC(NDS)-0833, 2021). A site's number counts its element's sites in the structure's order."], "caution": "Some of these results are doubtful; see the notes after them.", "structure": {"cell": {"a": 5.834, "c": 8.685}, "sites": [["Ca", "1a", 0, 0, 0], ["Ca", "2d", "1/3", "2/3", 0.376], ["Pd", "3e", 0.5, 0, 0], ["Pd", "6i", 0.1648, 0.8352, 0.7185], ["B", "2d", "1/3", "2/3", 0.8517], ["As", "1b", 0, 0, 0.5]], "relaxed_in": "r²SCAN", "starting_structure": "a calculated one from the Alexandria database"}, "values": {"sites": {"Ca1": {"Vzz_1e21_V_per_m2": -0.11, "asymmetry": 0.0, "isotope": "43Ca", "quadrupole_coupling_size_MHz": 0.109, "highest_NQR_line_MHz": 0.023}, "Ca2": {"Vzz_1e21_V_per_m2": 0.88, "asymmetry": 0.0, "isotope": "43Ca", "quadrupole_coupling_size_MHz": 0.871, "highest_NQR_line_MHz": 0.187}, "Pd1": {"Vzz_1e21_V_per_m2": null}, "Pd2": {"Vzz_1e21_V_per_m2": null}, "B": {"Vzz_1e21_V_per_m2": -0.05, "asymmetry": 0.0, "isotope": "11B", "quadrupole_coupling_size_MHz": 0.046, "highest_NQR_line_MHz": 0.023}, "As": {"Vzz_1e21_V_per_m2": -4.28, "asymmetry": 0.0, "Vzz_axis": "along c", "isotope": "75As", "quadrupole_coupling_size_MHz": 32.2, "highest_NQR_line_MHz": 16.1}}}, "ground_state": {"method": "r²SCAN", "program": "dft", "energy_above_hull_meV_per_atom": 54, "magnetic_order": "none"}, "notes_on_the_results": {"notes": ["In 10²¹ V/m², Vzz comes out as +5.87 (asymmetry 0.88) at Pd1 and −5.82 (asymmetry 0.14) at Pd2. That isn't given as a value, since it's what is left of large parts that cancel, on which our codes have disagreed.", "By Löwdin's projections, As's p orbital along the axis of Vzz holds 1.32 electrons, and the two across it 1.31 each on average. These counts move charge from anions to cations, so they compare only between sites with like neighbours, and to about 0.03 electron. In our tests an imbalance of under 0.2 electron followed the gradient poorly.", "At Ca1, Ca2 and B, a coarser mesh of k-points may change the gradient by up to a quarter, or by 0.04 × 10²¹ V/m² where it is small.", "Where the asymmetry is near 1, Vzz's sign and axis say little."]}, "run_times": {"this_property": ["r²SCAN single point with electric field gradients, 2 runs (15 atoms): 9 s (450 k-points) and 22 s (972 k-points) on 16 vCPUs (Intel Xeon).", "r²SCAN single point (15 atoms, 450 k-points): 13 s on 16 vCPUs (AMD EPYC).", "Together these used 12 vCPU-minutes."]}}